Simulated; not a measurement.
{"formula": "SrTaO3", "space_group": "P4/mbm", "property": "band gap", "method": {"name": "HSE06, without phonons or spin–orbit coupling, but for the values that name the coupling", "program": "dft", "known_error": "In our tests HSE06 closed several narrow gaps, of up to 0.3 eV, and an optical one of 0.75 eV. A zero can also be false where the real crystal has a lower symmetry."}, "notes": ["The calculation keeps the crystal's symmetry, so it could miss a gap that needs orbitals or charges to order, or atoms to pair."], "structure": {"cell": {"a": 5.68, "c": 4.047}, "sites": [["Sr", "2c", 0, 0.5, 0.5], ["Ta", "2a", 0, 0, 0], ["O", "2b", 0, 0, 0.5], ["O", "4g", 0.2252, 0.7252, 0]], "relaxed_in": "r²SCAN", "starting_structure": "a calculated one from the Alexandria database"}, "values": {"band_gap_eV": 0.0, "band_gap_with_spin_orbit_eV": 0.0}, "ground_state": {"method": "r²SCAN", "program": "dft", "energy_above_hull_meV_per_atom": 72, "band_gap_eV": 0.0, "band_gap_with_spin_orbit_eV": 0.0, "magnetic_order": "none"}, "notes_on_the_results": {"notes": ["When HSE06 is made self-consistent with spin–orbit coupling, there is still no gap."]}, "run_times": {"this_property": ["HSE06 single point with band energies (10 atoms, 175 k-points, bands at 7 k-points): 78 s on 16 vCPUs (AMD EPYC).", "HSE06 single point (10 atoms, 175 k-points): 22 s on 16 vCPUs (AMD EPYC).", "r²SCAN+SOC single point with band energies (10 atoms, 200 k-points, with a search for the band edges over many further k-points): 13 s on 16 vCPUs (AMD EPYC).", "HSE06+SOC single point with band energies (10 atoms, 175 k-points, bands at 1 k-point): 3.9 min on 16 vCPUs (AMD EPYC).", "Together these used 92 vCPU-minutes."]}}